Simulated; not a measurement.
{"material": "amorphous Mg₀.₆Zr₀.₄O₁.₄ on Ge₇Sn", "family": "amorphous insulators on silicon, germanium and other cubic channels", "design": {"channel": "Ge7Sn", "host": "Mg", "guest": "Zr", "share": 0.4, "nitrogen": 0}, "what": "one periodic stack of amorphous Mg₀.₆Zr₀.₄O₁.₄ and Ge₇Sn(001), with two interfaces", "formula": "Mg36Sn12Zr24Ge76O100", "method": "A stack is periodic, with two abrupt interfaces on Ge₇Sn(001), and has no native oxide, interlayer, hydrogen or fixed charge. The insulator has just enough extra anions to take the electrons of the faces' cut bonds. The channel is an unstrained, ordered cell of eight atoms, and not a random alloy. The insulator was melted and quenched between the faces by the learned potential PET-MAD, with every mass set to 25 u, under restraints that keep the channel whole, its back bonds free of anions, the anions apart and the film unpolarised. Then r²SCAN relaxed it for up to about eight steps at one k-point, with the channel's inner planes held, and lined up the two sides by the potentials at their atoms. The insulator's edges are medians over 6 cells of the glass alone, which PET-MAD quenched and r²SCAN relaxed. They are from PBE0 with 1/ε∞ of exact exchange, in one snapshot of PET-MAD's zero-point and 300 K vibrations. The channel's edges are HSE06's at r²SCAN's lattice, with the valence edge raised as spin–orbit coupling raises r²SCAN's. The code is our DFT code, but for the channel's lattice and spin–orbit shift and the glass's ε∞, which are VASP's.", "check_against_measurements": {"summary": "This method failed its check, against internal photoemission from one group on 12 channels and photoemission from seven groups on silicon. Between channels, a change in the insulator's conduction edge over the channel's valence edge was 0.68 eV off (root mean square), where 0.5 was allowed and predicting no change gives 0.70. A change of insulator was 0.69 eV off for electrons, against 0.64, and 0.87 for holes, against 0.92. Without silica, both were about twice as far off as predicting no change. Against internal photoemission, the conduction edges of insulators other than silica lay 0.5 eV too low on silicon, on average, and 0.5 eV too high on germanium. Barriers for holes were 0.7 eV too high on average, and Al₂O₃'s and HfO₂'s on silicon 0.9 to 2.3 eV too high. Nine of the alloy channels weren't compared, SiGe among them. The channel's gap, which the barrier for electrons subtracts, is unchecked, as are the density, the permittivity and the bonds.", "properties": {}}, "caveats": ["The potential feels no long-range field, and it sets where the ions near the interface end up, and so the interface's dipole. Melting eight pairs again in r²SCAN moved their mean barriers by up to 0.7 eV, and the standard errors leave that out.", "A stack has a gap if r²SCAN gives it over 0.3 eV at its one k-point. The others are averaged in, and the mean is unsound if they are the majority.", "By our own rule, a cell is partly crystallised if its cations' strongest Bragg peak is over half a perfect crystal's. Glassy ones have 0.15 to 0.4 of it, and some lie between.", "The hybrid's gaps of these glasses can miss those of real films by about 2 eV either way. Silica's is 9.9 eV against a measured 8.9 (Afanas'ev and Stesmans, 2000)."], "caution": "Some of these results are doubtful; see the notes after them.", "this_stack": {"electron_barrier_ev": 3.029, "hole_barrier_ev": 2.971, "r2scan_gap_at_one_k_point_ev": 0.614}, "mean_of_all_stacks": {"electron_barrier_ev": 2.922, "hole_barrier_ev": 3.078, "percent_with_a_gap": 100.0}, "partly_crystallised": false, "strongest_bragg_peak_of_the_cations": 0.229, "mean_atom_of_the_channel_faces": {"bonds_to_insulator_anions": 2.0, "bonds_to_insulator_cations": 0.125, "bonds_along_the_face": 0.0, "share_with_under_four_bonds": 0.062}, "largest_force_left_ev_angstrom": 0.303, "quench_ps": 14.4, "structure_from_learned_potential": {"lattice_angstrom": [[11.592, 0.0, 0.0], [0.0, 11.592, 0.0], [0.0, 0.0, 31.948]], "sites_fractional": [["Ge", 0.9966, 0.9702, 0.4809], ["Ge", 0.2686, 0.2809, 0.4554], ["Ge", 0.0156, 0.468, 0.4668], ["Ge", 0.2577, 0.7865, 0.4518], ["Ge", 0.4851, 0.9878, 0.456], ["Ge", 0.7933, 0.2733, 0.4548], ["Ge", 0.5009, 0.4695, 0.4543], ["Ge", 0.74, 0.8, 0.4736], ["Ge", 0.1329, 0.3819, 0.4087], ["Sn", 0.3735, 0.1305, 0.4089], ["Ge", 0.1062, 0.8899, 0.4117], ["Sn", 0.3791, 0.6259, 0.4135], ["Ge", 0.6405, 0.3672, 0.409], ["Sn", 0.9038, 0.1045, 0.417], ["Ge", 0.6282, 0.8821, 0.4116], ["Sn", 0.883, 0.6087, 0.4204], ["Ge", 0.0069, 0.2516, 0.3653], ["Ge", 0.2407, 0.9968, 0.3638], ["Ge", 0.9992, 0.7515, 0.3669], ["Ge", 0.2503, 0.5039, 0.363], ["Ge", 0.5089, 0.2547, 0.3631], ["Ge", 0.7537, 0.004, 0.3657], ["Ge", 0.5083, 0.753, 0.3651], ["Ge", 0.75, 0.4999, 0.3646], ["Ge", 0.125, 0.125, 0.319], ["Ge", 0.375, 0.375, 0.319], ["Ge", 0.125, 0.625, 0.319], ["Ge", 0.375, 0.875, 0.319], ["Ge", 0.625, 0.125, 0.319], ["Ge", 0.875, 0.375, 0.319], ["Ge", 0.625, 0.625, 0.319], ["Ge", 0.875, 0.875, 0.319], ["Ge", 0.0041, 0.9959, 0.2751], ["Ge", 0.2459, 0.2541, 0.2751], ["Ge", 0.0041, 0.4959, 0.2751], ["Ge", 0.2459, 0.7541, 0.2751], ["Ge", 0.5041, 0.9959, 0.2751], ["Ge", 0.7459, 0.2541, 0.2751], ["Ge", 0.5041, 0.4959, 0.2751], ["Ge", 0.7459, 0.7541, 0.2751], ["Ge", 0.125, 0.375, 0.2283], ["Sn", 0.375, 0.125, 0.2283], ["Ge", 0.125, 0.875, 0.2283], ["Sn", 0.375, 0.625, 0.2283], ["Ge", 0.625, 0.375, 0.2283], ["Sn", 0.875, 0.125, 0.2283], ["Ge", 0.625, 0.875, 0.2283], ["Sn", 0.875, 0.625, 0.2283], ["Ge", 0.0041, 0.2541, 0.1814], ["Ge", 0.2459, 0.9959, 0.1814], ["Ge", 0.0041, 0.7541, 0.1814], ["Ge", 0.2459, 0.4959, 0.1814], ["Ge", 0.5041, 0.2541, 0.1814], ["Ge", 0.7459, 0.9959, 0.1814], ["Ge", 0.5041, 0.7541, 0.1814], ["Ge", 0.7459, 0.4959, 0.1814], ["Ge", 0.125, 0.125, 0.1376], ["Ge", 0.375, 0.375, 0.1376], ["Ge", 0.125, 0.625, 0.1376], ["Ge", 0.375, 0.875, 0.1376], ["Ge", 0.625, 0.125, 0.1376], ["Ge", 0.875, 0.375, 0.1376], ["Ge", 0.625, 0.625, 0.1376], ["Ge", 0.875, 0.875, 0.1376], ["Ge", 0.9902, 0.0096, 0.0936], ["Ge", 0.257, 0.2412, 0.0954], ["Ge", 0.0098, 0.4897, 0.0942], ["Ge", 0.2392, 0.76, 0.0908], ["Ge", 0.5051, 0.9966, 0.0936], ["Ge", 0.7408, 0.2604, 0.0887], ["Ge", 0.4962, 0.5057, 0.0924], ["Ge", 0.7487, 0.7527, 0.0951], ["Ge", 0.1399, 0.3657, 0.0526], ["Sn", 0.3686, 0.1059, 0.0433], ["Ge", 0.1058, 0.8863, 0.0486], ["Sn", 0.3753, 0.64, 0.0416], ["Ge", 0.6052, 0.3821, 0.043], ["Sn", 0.8711, 0.1332, 0.0386], ["Ge", 0.6286, 0.877, 0.0497], ["Sn", 0.8762, 0.6194, 0.0497], ["Ge", 0.0466, 0.2373, 0.001], ["Ge", 0.2136, 0.9953, 0.9949], ["Ge", 0.9745, 0.7742, 0.0025], ["Ge", 0.2656, 0.4734, 0.0043], ["Ge", 0.4658, 0.2675, 0.9982], ["Ge", 0.7539, 0.9736, 0.9976], ["Ge", 0.5163, 0.7725, 0.9958], ["Ge", 0.7057, 0.5434, 0.0049], ["Zr", 0.4131, 0.703, 0.6009], ["O", 0.1031, 0.618, 0.8826], ["O", 0.5455, 0.0285, 0.5039], ["Mg", 0.862, 0.5234, 0.6123], ["Zr", 0.1321, 0.9033, 0.608], ["Mg", 0.399, 0.7989, 0.6917], ["O", 0.3398, 0.5882, 0.5586], ["Mg", 0.2617, 0.5464, 0.8711], ["O", 0.1061, 0.2427, 0.7498], ["O", 0.2526, 0.9993, 0.5713], ["O", 0.6135, 0.1447, 0.8772], ["Mg", 0.6622, 0.3531, 0.6083], ["O", 0.7801, 0.534, 0.956], ["Mg", 0.6397, 0.1413, 0.5392], ["O", 0.7287, 0.2371, 0.5018], ["O", 0.2999, 0.1162, 0.7294], ["O", 0.5848, 0.4191, 0.9159], ["O", 0.9956, 0.8991, 0.5716], ["Mg", 0.149, 0.6657, 0.6516], ["Zr", 0.9982, 0.7141, 0.8438], ["O", 0.7175, 0.468, 0.7371], ["O", 0.937, 0.4146, 0.7304], ["O", 0.4324, 0.8487, 0.5676], ["Mg", 0.6541, 0.4183, 0.7933], ["Mg", 0.2384, 0.2727, 0.7155], ["O", 0.0842, 0.9735, 0.7278], ["O", 0.9826, 0.6793, 0.7284], ["Mg", 0.1316, 0.3335, 0.5395], ["O", 0.2313, 0.9051, 0.9535], ["O", 0.9262, 0.3492, 0.6495], ["Zr", 0.3771, 0.3964, 0.803], ["Zr", 0.7947, 0.3502, 0.6924], ["O", 0.2885, 0.2473, 0.8187], ["Mg", 0.8797, 0.4537, 0.8342], ["O", 0.1111, 0.0543, 0.6455], ["O", 0.3207, 0.8981, 0.7358], ["O", 0.6858, 0.0286, 0.7792], ["O", 0.7956, 0.2577, 0.9318], ["Zr", 0.685, 0.5933, 0.5439], ["O", 0.6493, 0.0133, 0.6753], ["O", 0.5301, 0.7841, 0.6449], ["O", 0.6741, 0.7394, 0.791], ["Mg", 0.3008, 0.8807, 0.5312], ["Mg", 0.766, 0.1098, 0.9091], ["O", 0.9036, 0.3656, 0.4833], ["O", 0.7708, 0.6491, 0.4697], ["O", 0.2271, 0.4887, 0.8119], ["O", 0.3445, 0.1973, 0.901], ["Zr", 0.0281, 0.0137, 0.8515], ["Mg", 0.6552, 0.5638, 0.6895], ["Mg", 0.1822, 0.6344, 0.5421], ["Zr", 0.4157, 0.4334, 0.5462], ["O", 0.5418, 0.8566, 0.7293], ["O", 0.7396, 0.9924, 0.5599], ["Zr", 0.0627, 0.4817, 0.9235], ["Mg", 0.184, 0.2343, 0.9214], ["O", 0.9146, 0.4649, 0.893], ["O", 0.0041, 0.2649, 0.5707], ["Zr", 0.3118, 0.0854, 0.8508], ["O", 0.1485, 0.1334, 0.9772], ["O", 0.542, 0.1708, 0.736], ["O", 0.0258, 0.7414, 0.9531], ["O", 0.8159, 0.6741, 0.578], ["O", 0.739, 0.2158, 0.5837], ["O", 0.7583, 0.6934, 0.6893], ["Zr", 0.6244, 0.1589, 0.8127], ["Zr", 0.6645, 0.837, 0.6776], ["O", 0.4505, 0.0683, 0.8077], ["Mg", 0.0485, 0.4466, 0.6809], ["O", 0.527, 0.3081, 0.8256], ["O", 0.177, 0.5417, 0.9676], ["O", 0.63, 0.669, 0.9815], ["O", 0.0523, 0.8242, 0.6594], ["Zr", 0.7592, 0.4057, 0.9128], ["O", 0.5562, 0.5125, 0.5038], ["O", 0.5181, 0.3416, 0.5777], ["Zr", 0.9463, 0.2521, 0.7701], ["O", 0.5203, 0.2013, 0.9528], ["O", 0.872, 0.8637, 0.4935], ["Mg", 0.1715, 0.7704, 0.9208], ["Mg", 0.8665, 0.5672, 0.7477], ["Mg", 0.5794, 0.9176, 0.5493], ["O", 0.2014, 0.7444, 0.5927], ["Mg", 0.2749, 0.82, 0.7883], ["O", 0.9975, 0.5825, 0.6433], ["O", 0.8523, 0.8602, 0.9781], ["O", 0.2051, 0.7608, 0.5029], ["O", 0.3869, 0.3766, 0.4803], ["Mg", 0.1475, 0.3389, 0.8321], ["O", 0.5566, 0.6056, 0.5831], ["O", 0.7706, 0.4525, 0.5636], ["O", 0.3822, 0.1678, 0.6443], ["O", 0.6649, 0.2468, 0.6631], ["O", 0.5519, 0.0519, 0.5906], ["Zr", 0.4449, 0.025, 0.7482], ["O", 0.504, 0.8483, 0.9483], ["O", 0.7281, 0.4691, 0.6482], ["Mg", 0.6977, 0.1077, 0.7218], ["Zr", 0.8344, 0.8483, 0.5683], ["O", 0.8548, 0.8949, 0.7223], ["O", 0.8428, 0.7319, 0.885], ["O", 0.2063, 0.9806, 0.8153], ["O", 0.4175, 0.97, 0.8849], ["Zr", 0.0025, 0.8358, 0.7521], ["O", 0.3998, 0.443, 0.87], ["O", 0.0925, 0.4959, 0.5144], ["O", 0.0629, 0.852, 0.879], ["Mg", 0.8439, 0.3029, 0.5447], ["O", 0.5137, 0.616, 0.7131], ["Mg", 0.5271, 0.0338, 0.9285], ["O", 0.1708, 0.3909, 0.8909], ["Zr", 0.3894, 0.0265, 0.6101], ["O", 0.8954, 0.0151, 0.8916], ["Mg", 0.9208, 0.8581, 0.9173], ["O", 0.1203, 0.7387, 0.7949], ["O", 0.2741, 0.3583, 0.5699], ["O", 0.9204, 0.8564, 0.808], ["O", 0.1812, 0.2355, 0.4949], ["O", 0.3178, 0.701, 0.896], ["O", 0.7872, 0.8817, 0.6293], ["O", 0.7516, 0.2737, 0.8026], ["O", 0.3174, 0.9141, 0.6501], ["O", 0.416, 0.4021, 0.6635], ["O", 0.5947, 0.6873, 0.8824], ["O", 0.1583, 0.3063, 0.6591], ["Mg", 0.1515, 0.0868, 0.7678], ["Zr", 0.0233, 0.2141, 0.6293], ["Mg", 0.7187, 0.6868, 0.9264], ["Mg", 0.1749, 0.5946, 0.7635], ["O", 0.8928, 0.605, 0.8093], ["Mg", 0.9189, 0.7169, 0.6711], ["O", 0.332, 0.6643, 0.7536], ["O", 0.3545, 0.3652, 0.9778], ["O", 0.9896, 0.346, 0.8193], ["Zr", 0.7274, 0.0765, 0.6215], ["Mg", 0.5489, 0.5277, 0.8659], ["O", 0.3684, 0.8902, 0.4735], ["Zr", 0.3599, 0.5305, 0.7007], ["Mg", 0.2244, 0.9941, 0.6936], ["Zr", 0.4491, 0.7964, 0.8827], ["O", 0.9901, 0.0965, 0.7989], ["O", 0.8893, 0.1023, 0.6445], ["Zr", 0.5119, 0.6949, 0.7722], ["O", 0.3283, 0.665, 0.6569], ["O", 0.7158, 0.4863, 0.8493], ["O", 0.5166, 0.5325, 0.8011], ["Zr", 0.4863, 0.2918, 0.8927], ["O", 0.181, 0.5385, 0.7033], ["O", 0.4253, 0.7884, 0.819], ["O", 0.6876, 0.0103, 0.9504], ["O", 0.1405, 0.1251, 0.8763], ["Mg", 0.7612, 0.8811, 0.7773], ["Mg", 0.5003, 0.2514, 0.6809], ["O", 0.8334, 0.2015, 0.7239], ["Mg", 0.7415, 0.6647, 0.8392], ["O", 0.6725, 0.7849, 0.5248], ["Mg", 0.966, 0.9817, 0.679], ["Mg", 0.3099, 0.3142, 0.6267], ["O", 0.0491, 0.323, 0.9558], ["O", 0.3491, 0.3873, 0.7417]]}, "structure_after_r2scan": {"lattice_angstrom": [[11.592, 0.0, 0.0], [0.0, 11.592, 0.0], [0.0, 0.0, 31.948]], "sites_fractional": [["Ge", 0.9964, 0.9644, 0.4795], ["Ge", 0.2736, 0.2776, 0.4534], ["Ge", 0.0163, 0.46, 0.4632], ["Ge", 0.2651, 0.7874, 0.4485], ["Ge", 0.4947, 0.9798, 0.456], ["Ge", 0.7883, 0.2676, 0.4505], ["Ge", 0.5036, 0.4675, 0.4487], ["Ge", 0.7443, 0.7918, 0.4733], ["Ge", 0.1363, 0.3745, 0.4065], ["Sn", 0.3815, 0.1242, 0.4099], ["Ge", 0.1137, 0.8913, 0.411], ["Sn", 0.3803, 0.6244, 0.4108], ["Ge", 0.6424, 0.3664, 0.4047], ["Sn", 0.9041, 0.102, 0.4158], ["Ge", 0.634, 0.8754, 0.4111], ["Sn", 0.8894, 0.6069, 0.419], ["Ge", 0.0053, 0.2491, 0.3639], ["Ge", 0.2438, 0.9979, 0.3629], ["Ge", 0.0041, 0.7538, 0.3662], ["Ge", 0.2489, 0.5019, 0.3616], ["Ge", 0.5076, 0.2522, 0.3616], ["Ge", 0.7541, 0.0034, 0.3646], ["Ge", 0.5096, 0.7535, 0.3637], ["Ge", 0.7533, 0.5029, 0.363], ["Ge", 0.125, 0.125, 0.319], ["Ge", 0.375, 0.375, 0.319], ["Ge", 0.125, 0.625, 0.319], ["Ge", 0.375, 0.875, 0.319], ["Ge", 0.625, 0.125, 0.319], ["Ge", 0.875, 0.375, 0.319], ["Ge", 0.625, 0.625, 0.319], ["Ge", 0.875, 0.875, 0.319], ["Ge", 0.0041, 0.9959, 0.2751], ["Ge", 0.2459, 0.2541, 0.2751], ["Ge", 0.0041, 0.4959, 0.2751], ["Ge", 0.2459, 0.7541, 0.2751], ["Ge", 0.5041, 0.9959, 0.2751], ["Ge", 0.7459, 0.2541, 0.2751], ["Ge", 0.5041, 0.4959, 0.2751], ["Ge", 0.7459, 0.7541, 0.2751], ["Ge", 0.125, 0.375, 0.2283], ["Sn", 0.375, 0.125, 0.2283], ["Ge", 0.125, 0.875, 0.2283], ["Sn", 0.375, 0.625, 0.2283], ["Ge", 0.625, 0.375, 0.2283], ["Sn", 0.875, 0.125, 0.2283], ["Ge", 0.625, 0.875, 0.2283], ["Sn", 0.875, 0.625, 0.2283], ["Ge", 0.0041, 0.2541, 0.1814], ["Ge", 0.2459, 0.9959, 0.1814], ["Ge", 0.0041, 0.7541, 0.1814], ["Ge", 0.2459, 0.4959, 0.1814], ["Ge", 0.5041, 0.2541, 0.1814], ["Ge", 0.7459, 0.9959, 0.1814], ["Ge", 0.5041, 0.7541, 0.1814], ["Ge", 0.7459, 0.4959, 0.1814], ["Ge", 0.125, 0.125, 0.1376], ["Ge", 0.375, 0.375, 0.1376], ["Ge", 0.125, 0.625, 0.1376], ["Ge", 0.375, 0.875, 0.1376], ["Ge", 0.625, 0.125, 0.1376], ["Ge", 0.875, 0.375, 0.1376], ["Ge", 0.625, 0.625, 0.1376], ["Ge", 0.875, 0.875, 0.1376], ["Ge", 0.9887, 0.0098, 0.094], ["Ge", 0.2541, 0.2427, 0.0951], ["Ge", 0.0066, 0.4915, 0.094], ["Ge", 0.2378, 0.7593, 0.0913], ["Ge", 0.5018, 0.999, 0.0935], ["Ge", 0.7381, 0.262, 0.089], ["Ge", 0.4941, 0.5067, 0.0918], ["Ge", 0.7464, 0.7527, 0.0949], ["Ge", 0.1331, 0.3637, 0.0524], ["Sn", 0.3644, 0.107, 0.042], ["Ge", 0.1027, 0.8846, 0.0495], ["Sn", 0.366, 0.6355, 0.0404], ["Ge", 0.5999, 0.3803, 0.0419], ["Sn", 0.8629, 0.1299, 0.0389], ["Ge", 0.6213, 0.8745, 0.05], ["Sn", 0.8727, 0.6201, 0.0479], ["Ge", 0.0386, 0.2317, 0.0023], ["Ge", 0.2077, 0.9915, 0.9954], ["Ge", 0.9658, 0.7806, 0.0028], ["Ge", 0.2521, 0.4711, 0.0027], ["Ge", 0.4558, 0.2692, 0.9961], ["Ge", 0.7403, 0.9735, 0.9979], ["Ge", 0.5112, 0.7663, 0.9964], ["Ge", 0.7041, 0.5376, 0.0039], ["Zr", 0.4226, 0.6873, 0.5973], ["O", 0.0829, 0.6052, 0.8829], ["O", 0.5557, 0.0253, 0.5031], ["Mg", 0.8631, 0.5007, 0.6097], ["Zr", 0.146, 0.8891, 0.6026], ["Mg", 0.4197, 0.7756, 0.686], ["O", 0.354, 0.5919, 0.547], ["Mg", 0.2393, 0.535, 0.8694], ["O", 0.0812, 0.2142, 0.7373], ["O", 0.2682, 0.9872, 0.5691], ["O", 0.5926, 0.1329, 0.877], ["Mg", 0.6591, 0.3479, 0.6011], ["O", 0.7651, 0.5229, 0.9528], ["Mg", 0.6071, 0.1723, 0.5374], ["O", 0.7224, 0.2333, 0.4971], ["O", 0.2744, 0.0695, 0.7255], ["O", 0.5665, 0.4078, 0.9121], ["O", 0.0092, 0.8659, 0.5677], ["Mg", 0.1549, 0.6442, 0.6512], ["Zr", 0.9798, 0.7014, 0.8446], ["O", 0.6905, 0.4448, 0.7316], ["O", 0.9178, 0.4063, 0.726], ["O", 0.4525, 0.8364, 0.5682], ["Mg", 0.6358, 0.4021, 0.7903], ["Mg", 0.229, 0.2312, 0.7087], ["O", 0.0587, 0.9417, 0.7232], ["O", 0.9778, 0.6666, 0.726], ["Mg", 0.1394, 0.3338, 0.5383], ["O", 0.2234, 0.9038, 0.9529], ["O", 0.9185, 0.3348, 0.6459], ["Zr", 0.3508, 0.3945, 0.7975], ["Zr", 0.78, 0.3394, 0.6885], ["O", 0.2697, 0.2369, 0.8149], ["Mg", 0.866, 0.4407, 0.8299], ["O", 0.1063, 0.0354, 0.6384], ["O", 0.3196, 0.8434, 0.736], ["O", 0.6669, 0.0156, 0.7816], ["O", 0.7775, 0.2483, 0.9302], ["Zr", 0.6887, 0.5803, 0.5397], ["O", 0.6754, 0.9861, 0.67], ["O", 0.5558, 0.745, 0.6434], ["O", 0.6465, 0.7241, 0.793], ["Mg", 0.3151, 0.8555, 0.5324], ["Mg", 0.7467, 0.1001, 0.9087], ["O", 0.9046, 0.3563, 0.4781], ["O", 0.7774, 0.6412, 0.4681], ["O", 0.1958, 0.468, 0.8108], ["O", 0.3233, 0.1828, 0.8978], ["Zr", 0.0048, 0.0013, 0.8482], ["Mg", 0.6331, 0.5522, 0.6828], ["Mg", 0.1923, 0.6279, 0.5353], ["Zr", 0.4281, 0.4335, 0.5415], ["O", 0.5441, 0.8525, 0.7249], ["O", 0.7439, 0.9535, 0.5752], ["Zr", 0.0432, 0.466, 0.9226], ["Mg", 0.1627, 0.2168, 0.9197], ["O", 0.8997, 0.446, 0.8891], ["O", 0.0087, 0.2598, 0.5669], ["Zr", 0.2922, 0.0775, 0.8455], ["O", 0.137, 0.1266, 0.9774], ["O", 0.5242, 0.131, 0.7241], ["O", 0.014, 0.7468, 0.9532], ["O", 0.8112, 0.6531, 0.5785], ["O", 0.7436, 0.21, 0.5769], ["O", 0.7607, 0.6586, 0.6935], ["Zr", 0.603, 0.146, 0.8135], ["Zr", 0.6803, 0.8152, 0.6824], ["O", 0.4305, 0.0555, 0.8033], ["Mg", 0.0409, 0.4282, 0.6782], ["O", 0.5004, 0.2939, 0.8223], ["O", 0.1583, 0.532, 0.966], ["O", 0.6253, 0.6631, 0.9824], ["O", 0.0989, 0.8058, 0.6565], ["Zr", 0.7412, 0.3942, 0.9095], ["O", 0.5654, 0.5074, 0.497], ["O", 0.5304, 0.3136, 0.5626], ["Zr", 0.9299, 0.2351, 0.7643], ["O", 0.4971, 0.1989, 0.9499], ["O", 0.8758, 0.8592, 0.4892], ["Mg", 0.1576, 0.7685, 0.9209], ["Mg", 0.841, 0.562, 0.7413], ["Mg", 0.593, 0.9156, 0.5497], ["O", 0.2334, 0.7435, 0.5831], ["Mg", 0.2495, 0.8128, 0.792], ["O", 0.0011, 0.566, 0.6386], ["O", 0.8457, 0.8676, 0.9789], ["O", 0.2063, 0.7579, 0.4977], ["O", 0.3903, 0.3784, 0.4758], ["Mg", 0.1267, 0.317, 0.8332], ["O", 0.552, 0.5629, 0.5774], ["O", 0.7748, 0.4404, 0.5578], ["O", 0.373, 0.1659, 0.6418], ["O", 0.6532, 0.2354, 0.6542], ["O", 0.5519, 0.0585, 0.5873], ["Zr", 0.4275, 0.9993, 0.7442], ["O", 0.4915, 0.8348, 0.9479], ["O", 0.7208, 0.4576, 0.6435], ["Mg", 0.6875, 0.073, 0.7225], ["Zr", 0.8486, 0.822, 0.5775], ["O", 0.8165, 0.8656, 0.7294], ["O", 0.8251, 0.7191, 0.8853], ["O", 0.1852, 0.9687, 0.8117], ["O", 0.4, 0.9579, 0.8818], ["Zr", 0.9727, 0.8188, 0.7533], ["O", 0.3781, 0.4351, 0.8666], ["O", 0.0948, 0.4906, 0.5102], ["O", 0.0475, 0.8434, 0.8776], ["Mg", 0.8481, 0.2924, 0.5388], ["O", 0.4967, 0.615, 0.7118], ["Mg", 0.5058, 0.0301, 0.9263], ["O", 0.1521, 0.3763, 0.8907], ["Zr", 0.3948, 0.0218, 0.6101], ["O", 0.874, 0.0043, 0.8891], ["Mg", 0.9048, 0.8505, 0.9169], ["O", 0.1004, 0.7245, 0.795], ["O", 0.2835, 0.3699, 0.5678], ["O", 0.901, 0.8472, 0.8113], ["O", 0.1905, 0.2354, 0.4943], ["O", 0.2976, 0.6912, 0.8962], ["O", 0.8531, 0.8307, 0.6411], ["O", 0.7288, 0.2579, 0.801], ["O", 0.3428, 0.9037, 0.6514], ["O", 0.4231, 0.3978, 0.6596], ["O", 0.5755, 0.6733, 0.8817], ["O", 0.1543, 0.2939, 0.6542], ["Mg", 0.1251, 0.0624, 0.7608], ["Zr", 0.0205, 0.2019, 0.625], ["Mg", 0.6986, 0.6741, 0.925], ["Mg", 0.1486, 0.5783, 0.7612], ["O", 0.8752, 0.5973, 0.8063], ["Mg", 0.92, 0.6906, 0.6681], ["O", 0.3206, 0.5971, 0.7594], ["O", 0.3442, 0.3662, 0.9766], ["O", 0.973, 0.3291, 0.8132], ["Zr", 0.7206, 0.0869, 0.6195], ["Mg", 0.5307, 0.5154, 0.8631], ["O", 0.3785, 0.882, 0.4728], ["Zr", 0.3492, 0.5121, 0.7003], ["Mg", 0.2108, 0.9261, 0.6927], ["Zr", 0.4304, 0.7848, 0.8829], ["O", 0.9705, 0.0794, 0.7936], ["O", 0.8877, 0.0907, 0.6396], ["Zr", 0.486, 0.6772, 0.7727], ["O", 0.3315, 0.6438, 0.6521], ["O", 0.7007, 0.4723, 0.8466], ["O", 0.5043, 0.5159, 0.7993], ["Zr", 0.4606, 0.2855, 0.8891], ["O", 0.1725, 0.5251, 0.6994], ["O", 0.3989, 0.7682, 0.8194], ["O", 0.6677, 0.0061, 0.9514], ["O", 0.116, 0.1202, 0.8708], ["Mg", 0.7345, 0.8659, 0.784], ["Mg", 0.4944, 0.2416, 0.677], ["O", 0.8065, 0.1901, 0.721], ["Mg", 0.7238, 0.6475, 0.8383], ["O", 0.6758, 0.7735, 0.5232], ["Mg", 0.9647, 0.9567, 0.6672], ["Mg", 0.3063, 0.314, 0.6243], ["O", 0.0299, 0.3104, 0.9557], ["O", 0.3366, 0.3543, 0.7361]]}, "definitions": "The barrier for holes is the channel's valence edge less the insulator's, and that for electrons is the insulator's conduction edge less the channel's. By our own rule, the glass's valence edge passes over one filled level for every 20 anions, which in oxides usually puts it 0.2 to 0.7 eV under the highest, and with nitrogen can put it further. Its conduction edge passes over up to as many empty levels that are spread over fewer than ten atoms.", "notes_on_the_results": {"caveats": ["The channel has next to no gap in this calculation, and any that the real one has would lower the barrier for electrons."]}, "run_times": ["r²SCAN and HSE06 on the channel's crystal in our DFT code (8 atoms): 55 s on 16 vCPUs (Intel Xeon).", "melt, quench and vibrations of the glass with PET-MAD, 6 runs (113 atoms): 1,947 to 2,046 s each on 4 vCPUs (AMD EPYC).", "r²SCAN relaxation of the glass in our DFT code, 6 runs (113 atoms): 136 to 338 s each on 16 vCPUs (AMD EPYC, Intel Xeon).", "levels of the glass in our DFT code, once with HSE06 and twice with dielectric-dependent PBE0, 6 runs (113 atoms): 216 to 600 s each on 16 vCPUs (AMD EPYC, Intel Xeon).", "melt and quench of the insulator on the channel with PET-MAD, 10 runs (248 atoms): 419 to 1,731 s each on 16 vCPUs (AMD EPYC, Intel Xeon).", "r²SCAN relaxation of the stack in our DFT code, 10 runs (248 atoms): 406 to 639 s each on 16 vCPUs (Intel Xeon)."]}